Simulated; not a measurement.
{"formula": "Sr4SnSe5", "space_group": "I4", "property": "effective masses", "method": {"name": "r²SCAN+rVV10 without spin–orbit coupling or phonons, as the bare bands' conductivity masses, averaged over each edge's carriers at 300 K", "program": "The DFT code and BoltzTraP2 26.3.1", "known_error": "In our tests against HSE06 with spin–orbit coupling, r²SCAN's mean masses were 8% off for the electrons of 12 semiconductors and 13% off for the holes of nine, which were mostly too light."}, "notes": ["A carrier's mass is the harmonic mean over directions.", "The distance to the next band is the least at one k-point, among the states within 0.1 eV of the edge.", "Spin–orbit coupling on its heavy atoms can change the masses markedly.", "Coordinates of k are in the reciprocal axes of the conventional cell.", "The remaining notes are on the crystal's structure and ground state.", "The gap in r²SCAN+rVV10 is typically 20 to 30% too narrow, by our tests."], "values": {"electron_mass_mₑ": 0.37, "electron_masses_by_direction_mₑ": {"in the ab plane": 0.63, "along c": 0.2}, "electron_density_of_states_mass_mₑ": 1.2, "effective_density_of_conduction_states_at_300_K_per_cm3": 3.4e+19, "conduction_bottom_at": "zone-boundary point k = (1, 0, 0)", "distance_to_the_next_conduction_band_eV": 0.46, "hole_mass_mₑ": 0.57, "hole_masses_by_direction_mₑ": {"in the ab plane": 8.3, "along c": 0.2}, "hole_density_of_states_mass_mₑ": 3.4, "effective_density_of_valence_states_at_300_K_per_cm3": 1.5e+20, "valence_top_at": "zone-boundary point k = (0.5, 0.5, 0.5)", "distance_to_the_next_valence_band_eV": 1.17}, "structure": {"cell": {"a": 9.817, "c": 6.231}, "sites": [["Sr", "8c", 0.1011, 0.2995, 0], ["Sn", "2a", 0, 0, 0.4824], ["Se", "2a", 0, 0, 0.0397], ["Se", "8c", 0.0993, 0.2984, 0.4988]], "relaxed_in": "r²SCAN+rVV10", "starting_structure": "a calculated one from the Alexandria database"}, "ground_state": {"method": "r²SCAN+rVV10", "program": "dft", "energy_above_hull_meV_per_atom": 20, "magnetic_order": "none"}, "run_times": {"this_property": ["r²SCAN+rVV10 single point with band energies (10 atoms, 32 k-points, bands at 31 k-points): 22 s on 4 vCPUs (AMD EPYC).", "r²SCAN+rVV10 single point with band energies, 5 runs (10 atoms, 32 k-points): from 22 s (bands at 269 k-points) to 28 s (bands at 320 k-points) on 16 vCPUs (AMD EPYC), summing to 2.1 min.", "BoltzTraP2, band interpolation and Boltzmann transport (10 atoms, 3 bands, 720 irreducible k-points): 15 s on 4 vCPUs (Intel Xeon).", "Together these used 36 vCPU-minutes."]}}